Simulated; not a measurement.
{"material": "Pt₃Sn(111) on RuB₂(210) (ruthenium diboride structure)", "family": "metal films on borides", "design": {"metal": "Pt3Sn(111)", "substrate": "RuB2(210)"}, "interface": "Pt₃Sn(111) on RuB₂(210) (ruthenium diboride structure)", "metal_structure": "L1₂", "model": "A clean film on a clean face, at 0 K. It is strained to a common cell with at least six of its atoms to a layer, and never to a smaller one or a multiple of that, even where the two lattices match, so it usually meets the face at many different sites. The work of adhesion is the work to part them, or twice the metal's surface energy if that is less. The contact angle follows from it by the Young–Dupré equation.", "method": "r²SCAN+rVV10 with PAW at 450 eV, in the DFT code. The learned potential PET-MAD searched for the face's reconstruction and the film's placing, and DFT relaxed the lowest that it found, with the ceramic's lower half held and the film's outer layers rigid. There is no dipole correction. Each material's crystal and surface energy, and an insulator's band edges, were calculated once beforehand, and aren't among this design's timed runs.", "check_against_measurements": {"summary": "The work of adhesion was compared with published wetting, mostly read at second hand (Samsonov 1973, Passerone 2006 and 2007, and others). Nearly all is of liquid drops, whose works were divided by 0.78, the median ratio of the liquids' measured tensions to the calculated surface energies. On 18 pairs, changes were 1.21 J/m² off, against 1.36 for predicting none. All 18 were calculated to wet fully, though 13 were measured at over 90°, perhaps on oxidised faces. Each value is then twice the metal's surface energy, whatever the substrate. With one disputed pair, Cu on TiB₂, the method is no better than predicting no change. The height is unchecked. Those pairs are all on TiB₂, ZrB₂ and HfB₂, so the other borides are unchecked, as are films of Sb, Bi and compounds.", "properties": {"work of adhesion": {"bar": "missed, with an error in a change of 1.21 J/m² where at most 0.45 was allowed, and 55% of signs right where 80% were needed", "least_change_taken_as_resolved": "1.3 J/m²"}}}, "known_limit": "The work to part is the strained film's, while the metal's surface energy is the unstrained one. The contact angle, the cap on the work of adhesion and any interface energy therefore mix the two, and may be biased where the strain changes the film's area by over 5%, as it does in this cell. The size of that bias wasn't calculated.", "warnings": ["The film is perfectly ordered, and none of its elements is let gather at a face. Its contact angle is only formal."], "caution": "Some of these results are doubtful; see the notes after them.", "work_of_adhesion_J_per_m2": 3.27, "work_to_part_J_per_m2": 3.27, "work_to_part_before_sides_relax_J_per_m2": 4.47, "work_to_part_by_PET_MAD_J_per_m2": 2.79, "given_back_as_sides_relax_J_per_m2": {"film": 0.91, "ceramic": 0.29}, "contact_angle_degrees": 24, "metal_surface_energy_J_per_m2": 1.71, "ceramic_surface_energy_mean_of_both_faces_J_per_m2": 2.87, "first_layer_above_highest_ceramic_atom_angstrom": 1.27, "first_layer_to_nearest_ceramic_atom": {"Pt–B": {"least_angstrom": 2.07, "mean_angstrom": 2.25, "film_atoms": 12, "film_atoms_near_the_least": 9, "near_means_within_angstrom": 0.35}, "Pt–Ru": {"least_angstrom": 2.6, "mean_angstrom": 2.82, "film_atoms": 12, "film_atoms_near_the_least": 9, "near_means_within_angstrom": 0.35}, "Sn–B": {"least_angstrom": 2.49, "mean_angstrom": 2.67, "film_atoms": 4, "film_atoms_near_the_least": 3, "near_means_within_angstrom": 0.35}, "Sn–Ru": {"least_angstrom": 2.62, "mean_angstrom": 2.82, "film_atoms": 4, "film_atoms_near_the_least": 3, "near_means_within_angstrom": 0.35}}, "in_the_top_angstrom_of_a_cell_of_the_bare_face": "4 B and 2 Ru", "area_angstrom2": 117.4, "film_principal_strains": [0.0673, -0.0123], "angle_as_laid_between_film_shortest_in_plane_bond_and_face_shortest_repeat_degrees": 0.0, "k_mesh": [3, 2, 1], "crystals": ["RuB₂ is indexed in Pmmn, with a = 2.862 Å, b = 4.634 Å, c = 4.035 Å, as DFT relaxed it. It started from the Crystallography Open Database's entry 1510818, which PET-MAD relaxed first.", "Pt₃Sn is indexed in Pm-3m, with a = 4.010 Å, as DFT relaxed it. It started from the Crystallography Open Database's entry 1523555, which PET-MAD relaxed first."], "structure_relaxed_by_PET_MAD": {"cell_angstrom": [[-9.7, 0.0, 0.0], [0.0, -12.104, 0.0], [0.0, 0.0, 27.385]], "elements": ["B", "B", "B", "Ru", "Ru", "Ru", "B", "B", "B", "B", "B", "B", "Ru", "Ru", "Ru", "B", "B", "B", "B", "B", "B", "Ru", "Ru", "Ru", "B", "B", "B", "B", "B", "B", "Ru", "Ru", "Ru", "B", "B", "B", "B", "B", "B", "Ru", "Ru", "Ru", "B", "B", "B", "B", "B", "B", "Ru", "Ru", "Ru", "B", "B", "B", "B", "B", "B", "Ru", "Ru", "Ru", "B", "B", "B", "B", "B", "B", "Ru", "Ru", "Ru", "B", "B", "B", "B", "B", "B", "Ru", "Ru", "Ru", "B", "B", "B", "B", "B", "B", "Ru", "Ru", "Ru", "B", "B", "B", "B", "B", "B", "Ru", "Ru", "Ru", "B", "B", "B", "B", "B", "B", "Ru", "Ru", "Ru", "B", "B", "B", "Pt", "Pt", "Pt", "Pt", "Pt", "Pt", "Pt", "Pt", "Pt", "Pt", "Pt", "Pt", "Sn", "Sn", "Sn", "Sn", "Pt", "Pt", "Pt", "Pt", "Pt", "Pt", "Pt", "Pt", "Pt", "Pt", "Pt", "Pt", "Sn", "Sn", "Sn", "Sn", "Pt", "Pt", "Pt", "Pt", "Pt", "Pt", "Pt", "Pt", "Pt", "Pt", "Pt", "Pt", "Sn", "Sn", "Sn", "Sn", "Pt", "Pt", "Pt", "Pt", "Pt", "Pt", "Pt", "Pt", "Pt", "Pt", "Pt", "Pt", "Sn", "Sn", "Sn", "Sn"], "positions_angstrom": [[-7.988, -6.57, 5.5], [-7.988, -2.535, 5.5], [-7.988, -10.605, 5.5], [-8.776, -4.585, 5.869], [-8.776, -0.55, 5.869], [-8.776, -8.62, 5.869], [-9.63, -6.558, 5.984], [-9.63, -2.523, 5.984], [-9.63, -10.592, 5.984], [-5.334, -5.461, 6.213], [-5.334, -1.426, 6.213], [-5.334, -9.496, 6.213], [-6.236, -7.429, 6.396], [-6.236, -3.394, 6.396], [-6.236, -11.463, 6.396], [-7.038, -5.455, 6.495], [-7.038, -1.42, 6.495], [-7.038, -9.49, 6.495], [-2.745, -6.593, 6.889], [-2.745, -2.558, 6.889], [-2.745, -10.628, 6.889], [-3.625, -4.629, 7.104], [-3.625, -0.594, 7.104], [-3.625, -8.664, 7.104], [-4.446, -6.606, 7.191], [-4.446, -2.571, 7.191], [-4.446, -10.64, 7.191], [-0.1, -5.469, 7.428], [-0.1, -1.434, 7.428], [-0.1, -9.504, 7.428], [-1.004, -7.451, 7.597], [-1.004, -3.416, 7.597], [-1.004, -11.486, 7.597], [-1.827, -5.467, 7.948], [-1.827, -1.432, 7.948], [-1.827, -9.502, 7.948], [-7.137, -6.598, 8.132], [-7.137, -2.563, 8.132], [-7.137, -10.633, 8.132], [-7.993, -4.637, 8.489], [-7.993, -0.603, 8.489], [-7.993, -8.672, 8.489], [-8.879, -6.591, 8.654], [-8.879, -2.556, 8.654], [-8.879, -10.626, 8.654], [-4.507, -5.498, 8.816], [-4.507, -1.463, 8.816], [-4.507, -9.532, 8.816], [-5.375, -7.454, 9.084], [-5.375, -3.419, 9.084], [-5.375, -11.488, 9.084], [-6.242, -5.498, 9.351], [-6.242, -1.463, 9.351], [-6.242, -9.532, 9.351], [-1.871, -6.607, 9.499], [-1.871, -2.572, 9.499], [-1.871, -10.642, 9.499], [-2.737, -4.658, 9.817], [-2.733, -0.622, 9.841], [-2.735, -8.691, 9.808], [-3.615, -6.618, 10.054], [-3.614, -2.579, 10.073], [-3.61, -10.649, 10.071], [-8.916, -5.518, 10.209], [-8.934, -1.476, 10.179], [-8.898, -9.547, 10.198], [-0.115, -7.471, 10.386], [-0.124, -3.434, 10.364], [-0.121, -11.511, 10.321], [-0.969, -5.516, 10.731], [-0.975, -1.482, 10.731], [-0.944, -9.554, 10.683], [-6.272, -6.631, 10.886], [-6.255, -2.596, 10.902], [-6.245, -10.667, 10.904], [-7.12, -4.666, 11.179], [-7.124, -0.628, 11.127], [-7.119, -8.718, 11.227], [-8.014, -6.622, 11.458], [-8.004, -2.62, 11.371], [-8.0, -10.66, 11.406], [-3.659, -5.548, 11.626], [-3.657, -1.521, 11.641], [-3.619, -9.581, 11.638], [-4.515, -7.527, 11.773], [-4.51, -3.5, 11.817], [-4.465, -11.549, 11.853], [-5.41, -5.558, 12.156], [-5.399, -1.536, 12.155], [-5.348, -9.582, 12.096], [-1.016, -6.616, 12.292], [-1.055, -2.628, 12.274], [-1.002, -10.698, 12.181], [-1.895, -4.668, 12.468], [-1.89, -0.65, 12.538], [-1.793, -8.693, 12.419], [-2.768, -6.693, 12.774], [-2.792, -2.616, 12.854], [-2.667, -10.63, 12.804], [-7.961, -5.6, 13.075], [-8.103, -1.549, 12.816], [-8.044, -9.699, 13.09], [-9.008, -7.562, 13.041], [-8.99, -3.521, 12.988], [-9.0, -11.65, 12.923], [-0.096, -5.569, 13.556], [-0.119, -1.549, 13.399], [-0.125, -9.656, 13.418], [-15.656, -6.257, 14.023], [-10.672, -16.386, 15.011], [-16.086, -12.79, 13.779], [-11.466, -9.932, 14.812], [-15.806, -9.124, 13.967], [-10.614, -7.067, 15.345], [-15.19, -15.423, 14.534], [-10.44, -12.574, 15.084], [-13.25, -7.637, 14.468], [-7.945, -4.887, 15.173], [-12.737, -14.223, 14.89], [-7.956, -10.862, 15.215], [-8.12, -8.074, 15.434], [-13.238, -5.033, 14.895], [-8.085, -14.26, 15.268], [-13.688, -11.719, 14.668], [-8.849, -6.495, 17.398], [-13.714, -15.699, 17.21], [-8.82, -12.578, 17.297], [-13.987, -9.644, 16.286], [-9.064, -9.619, 17.39], [-13.784, -6.64, 17.178], [-9.105, -15.674, 17.327], [-13.773, -12.625, 17.236], [-6.375, -8.183, 17.356], [-11.413, -5.235, 17.372], [-6.394, -14.234, 17.315], [-11.422, -11.181, 17.3], [-11.66, -8.42, 17.292], [-6.383, -5.077, 17.3], [-11.335, -14.145, 17.272], [-6.375, -11.129, 17.32], [-7.252, -9.67, 19.57], [-12.102, -6.644, 19.57], [-7.252, -15.722, 19.57], [-12.102, -12.696, 19.57], [-7.252, -6.644, 19.57], [-12.102, -15.722, 19.57], [-7.252, -12.696, 19.57], [-12.102, -9.67, 19.57], [-9.678, -8.157, 19.57], [-14.528, -5.13, 19.57], [-9.678, -14.209, 19.57], [-14.528, -11.183, 19.57], [-14.528, -8.156, 19.57], [-9.678, -5.13, 19.57], [-14.528, -14.209, 19.57], [-9.678, -11.183, 19.57], [-15.336, -6.644, 21.885], [-10.486, -15.722, 21.885], [-15.336, -12.696, 21.885], [-10.486, -9.67, 21.885], [-15.336, -9.67, 21.885], [-10.486, -6.644, 21.885], [-15.336, -15.722, 21.885], [-10.486, -12.696, 21.885], [-12.911, -8.157, 21.885], [-8.061, -5.13, 21.885], [-12.911, -14.209, 21.885], [-8.061, -11.183, 21.885], [-8.061, -8.157, 21.885], [-12.911, -5.13, 21.885], [-8.061, -14.209, 21.885], [-12.911, -11.183, 21.885]]}, "structure_relaxed_by_DFT": {"cell_angstrom": [[-9.7, 0.0, 0.0], [0.0, -12.104, 0.0], [0.0, 0.0, 27.385]], "elements": ["B", "B", "B", "Ru", "Ru", "Ru", "B", "B", "B", "B", "B", "B", "Ru", "Ru", "Ru", "B", "B", "B", "B", "B", "B", "Ru", "Ru", "Ru", "B", "B", "B", "B", "B", "B", "Ru", "Ru", "Ru", "B", "B", "B", "B", "B", "B", "Ru", "Ru", "Ru", "B", "B", "B", "B", "B", "B", "Ru", "Ru", "Ru", "B", "B", "B", "B", "B", "B", "Ru", "Ru", "Ru", "B", "B", "B", "B", "B", "B", "Ru", "Ru", "Ru", "B", "B", "B", "B", "B", "B", "Ru", "Ru", "Ru", "B", "B", "B", "B", "B", "B", "Ru", "Ru", "Ru", "B", "B", "B", "B", "B", "B", "Ru", "Ru", "Ru", "B", "B", "B", "B", "B", "B", "Ru", "Ru", "Ru", "B", "B", "B", "Pt", "Pt", "Pt", "Pt", "Pt", "Pt", "Pt", "Pt", "Pt", "Pt", "Pt", "Pt", "Sn", "Sn", "Sn", "Sn", "Pt", "Pt", "Pt", "Pt", "Pt", "Pt", "Pt", "Pt", "Pt", "Pt", "Pt", "Pt", "Sn", "Sn", "Sn", "Sn", "Pt", "Pt", "Pt", "Pt", "Pt", "Pt", "Pt", "Pt", "Pt", "Pt", "Pt", "Pt", "Sn", "Sn", "Sn", "Sn", "Pt", "Pt", "Pt", "Pt", "Pt", "Pt", "Pt", "Pt", "Pt", "Pt", "Pt", "Pt", "Sn", "Sn", "Sn", "Sn"], "positions_angstrom": [[-7.988, -6.57, 5.5], [-7.988, -2.535, 5.5], [-7.988, -10.605, 5.5], [-8.776, -4.585, 5.869], [-8.776, -0.55, 5.869], [-8.776, -8.62, 5.869], [-9.63, -6.558, 5.984], [-9.63, -2.523, 5.984], [-9.63, -10.592, 5.984], [-5.334, -5.461, 6.213], [-5.334, -1.426, 6.213], [-5.334, -9.496, 6.213], [-6.236, -7.429, 6.396], [-6.236, -3.394, 6.396], [-6.236, -11.463, 6.396], [-7.038, -5.455, 6.495], [-7.038, -1.42, 6.495], [-7.038, -9.49, 6.495], [-2.745, -6.593, 6.889], [-2.745, -2.558, 6.889], [-2.745, -10.628, 6.889], [-3.625, -4.629, 7.104], [-3.625, -0.594, 7.104], [-3.625, -8.664, 7.104], [-4.446, -6.606, 7.191], [-4.446, -2.571, 7.191], [-4.446, -10.64, 7.191], [-0.1, -5.469, 7.428], [-0.1, -1.434, 7.428], [-0.1, -9.504, 7.428], [-1.004, -7.451, 7.597], [-1.004, -3.416, 7.597], [-1.004, -11.486, 7.597], [-1.827, -5.467, 7.948], [-1.827, -1.432, 7.948], [-1.827, -9.502, 7.948], [-7.137, -6.598, 8.132], [-7.137, -2.563, 8.132], [-7.137, -10.633, 8.132], [-7.993, -4.637, 8.489], [-7.993, -0.603, 8.489], [-7.993, -8.672, 8.489], [-8.879, -6.591, 8.654], [-8.879, -2.556, 8.654], [-8.879, -10.626, 8.654], [-4.507, -5.498, 8.816], [-4.507, -1.463, 8.816], [-4.507, -9.532, 8.816], [-5.375, -7.454, 9.084], [-5.375, -3.419, 9.084], [-5.375, -11.488, 9.084], [-6.242, -5.498, 9.351], [-6.242, -1.463, 9.351], [-6.242, -9.532, 9.351], [-1.871, -6.607, 9.499], [-1.871, -2.572, 9.499], [-1.871, -10.642, 9.499], [-2.736, -4.643, 9.798], [-2.738, -0.613, 9.816], [-2.732, -8.681, 9.796], [-3.609, -6.602, 10.053], [-3.61, -2.571, 10.067], [-3.604, -10.633, 10.059], [-8.917, -5.514, 10.208], [-8.924, -1.476, 10.18], [-8.902, -9.545, 10.193], [-0.114, -7.468, 10.384], [-0.117, -3.435, 10.373], [-0.116, -11.506, 10.349], [-0.968, -5.508, 10.72], [-0.963, -1.481, 10.713], [-0.946, -9.537, 10.679], [-6.266, -6.616, 10.882], [-6.25, -2.577, 10.9], [-6.236, -10.652, 10.912], [-7.115, -4.633, 11.169], [-7.144, -0.612, 11.118], [-7.118, -8.692, 11.215], [-8.004, -6.6, 11.437], [-7.998, -2.601, 11.382], [-7.997, -10.638, 11.407], [-3.663, -5.517, 11.627], [-3.643, -1.489, 11.642], [-3.621, -9.552, 11.634], [-4.499, -7.506, 11.758], [-4.494, -3.464, 11.813], [-4.423, -11.523, 11.853], [-5.409, -5.538, 12.142], [-5.377, -1.522, 12.16], [-5.357, -9.572, 12.122], [-1.019, -6.605, 12.292], [-1.033, -2.61, 12.272], [-1.001, -10.671, 12.183], [-1.882, -4.647, 12.451], [-1.836, -0.613, 12.461], [-1.802, -8.666, 12.419], [-2.775, -6.639, 12.786], [-2.762, -2.566, 12.85], [-2.679, -10.615, 12.817], [-7.959, -5.594, 13.041], [-8.098, -1.531, 12.825], [-8.053, -9.674, 13.065], [-8.992, -7.542, 13.023], [-8.971, -3.51, 13.003], [-8.994, -11.624, 12.938], [-0.092, -5.552, 13.517], [-0.11, -1.537, 13.423], [-0.135, -9.637, 13.405], [-15.65, -6.198, 14.024], [-10.677, -16.348, 15.0], [-16.058, -12.698, 13.741], [-11.478, -9.906, 14.835], [-15.834, -9.055, 13.994], [-10.625, -7.034, 15.303], [-15.082, -15.329, 14.515], [-10.45, -12.508, 15.066], [-13.272, -7.603, 14.466], [-7.979, -4.923, 15.177], [-12.69, -14.197, 14.903], [-7.957, -10.882, 15.208], [-8.175, -8.092, 15.448], [-13.221, -5.036, 14.968], [-7.939, -14.3, 15.217], [-13.7, -11.722, 14.678], [-8.862, -6.445, 17.368], [-13.736, -15.662, 17.217], [-8.802, -12.646, 17.231], [-14.024, -9.609, 16.242], [-9.022, -9.674, 17.396], [-13.792, -6.692, 17.179], [-9.131, -15.629, 17.27], [-13.786, -12.585, 17.246], [-6.404, -8.178, 17.341], [-11.447, -5.226, 17.334], [-6.394, -14.211, 17.332], [-11.431, -11.171, 17.289], [-11.613, -8.385, 17.3], [-6.373, -5.074, 17.286], [-11.346, -14.106, 17.278], [-6.374, -11.118, 17.307], [-7.262, -9.673, 19.543], [-12.113, -6.647, 19.543], [-7.262, -15.725, 19.543], [-12.113, -12.699, 19.543], [-7.262, -6.646, 19.543], [-12.113, -15.725, 19.543], [-7.262, -12.699, 19.543], [-12.113, -9.673, 19.543], [-9.688, -8.16, 19.543], [-14.538, -5.134, 19.543], [-9.688, -14.212, 19.543], [-14.538, -11.186, 19.543], [-14.538, -8.159, 19.543], [-9.688, -5.133, 19.543], [-14.538, -14.212, 19.543], [-9.688, -11.186, 19.543], [-15.346, -6.647, 21.858], [-10.496, -15.725, 21.858], [-15.346, -12.699, 21.858], [-10.496, -9.673, 21.858], [-15.346, -9.673, 21.858], [-10.496, -6.646, 21.858], [-15.346, -15.725, 21.858], [-10.496, -12.699, 21.858], [-12.921, -8.16, 21.858], [-8.071, -5.134, 21.858], [-12.921, -14.212, 21.858], [-8.071, -11.186, 21.858], [-8.071, -8.16, 21.858], [-12.921, -5.134, 21.858], [-8.071, -14.212, 21.858], [-12.921, -11.186, 21.858]]}, "notes_on_the_results": {"warnings": ["The first layer's atoms have moved sideways against one another by 0.5 Å in rms, so that layer has turned or rearranged under the rest of the film, and the results are for that structure. In PET-MAD this placing takes 2.79 J/m² to part, against a median of 2.73 for all 16.", "The first layer has been pulled out of shape. For 1 of its 12 Pt, the nearest atom of the film's other layers is 3.90 Å away, against 2.82 Å as it was laid. Parting the film just behind that layer wasn't calculated."]}, "run_times": ["search of a film's placings with PET-MAD (172 atoms): 260 s on 16 vCPUs (AMD EPYC).", "r²SCAN+rVV10 relaxation of a slab, 6 runs (64 to 172 atoms): 70 to 2,023 s each on 16 vCPUs (AMD EPYC, Intel Xeon)."]}